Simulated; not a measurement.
{"formula": "Mn15O20Br6", "space_group": "Fm-3m", "property": "lattice thermal conductivity", "of": {"temperature_K": 600}, "method": {"name": "the phonons' Boltzmann equation with three-phonon, four-phonon and isotope scattering but none by spins, and wave-like tunnelling between branches, on forces from r²SCAN+U", "program": "The DFT code, phono3py 4.13 and FourPhonon 1.3, with our own scripts for the force constants", "known_error": "In our test of r²SCAN near 300 K on 44 crystals that are bonded in three dimensions, it lay typically 13% above single crystals' measured values and 50% above polycrystals', and one in ten was off by a factor of 2. None of those was a metal or a magnet, or held hydrogen."}, "notes": ["The crystal is taken as perfectly ordered, and any mixing of its elements on one kind of site, as in a solid solution, would usually lower the conductivity, and greatly if their masses differ widely.", "The conductivity is a mean over directions, for the perfect lattice as it is at 0 K, whether or not that survives to this temperature.", "The force constants were fitted to the forces in 14 randomly displaced supercells, with Born charges found by perturbation theory with PBEsol+U, on the crystal as relaxed in that, with a U of 3.9 eV on Mn.", "The strongest bonds set the cubic forces' share, which says little of a loosely held atom.", "The carriers' medians are weighted by the heat that each mode carries, and that of the free path needn't be the product of the other two. These medians follow whichever modes still carry the heat, so more scattering can raise them.", "Branches are counted from the lowest at each wavevector.", "The phonons' mesh has 125 wavevectors, and a listed mode's share of the heat is that of all its equivalent wavevectors together. The modes nearest Γ also stand for the longer waves that the mesh misses, so their shares, and those of the lowest frequencies, depend on the mesh.", "Tunnelling between branches is in the conductivity, and is left out of the shares of the heat and of the medians.", "An element's sites are numbered in the order in which the structure lists them.", "The heat capacity and the diffusivity too are the vibrations' alone.", "Wavevectors q are in the reciprocal axes of the conventional cell.", "The remaining notes are on the crystal's structure and ground state.", "In our tests on oxides of divalent Mn or Ni, the gap in r²SCAN with a U was mostly too narrow, by up to 1.8 eV.", "r²SCAN+U can choose the wrong magnetic order, or give one to a crystal that really has none."], "caution": "Some of these results are doubtful; see the notes after them.", "structure": {"cell": {"a": 13.07}, "sites": [["Mn", "4a", 0, 0, 0], ["Mn", "8c", 0.25, 0.25, 0.25], ["Mn", "48h", 0, 0.1756, 0.1756], ["O", "32f", 0.1002, 0.1002, 0.1002], ["O", "48g", 0.1003, 0.25, 0.25], ["Br", "24e", 0.3019, 0, 0]], "relaxed_in": "r²SCAN+U (U = 1.7 eV on Mn)", "starting_structure": "a calculated one from the Materials Project"}, "values": {"conductivity_W_per_m_K": 2.9, "isotopically_pure_conductivity_W_per_m_K": 2.9, "conductivity_in_100_nm_grains_W_per_m_K": 2.3, "frequency_below_which_heat_is_carried_in_100_nm_grains_cm-1": {"50%": 58, "90%": 241}, "percent_of_heat_by_the_lowest_three_branches_in_100_nm_grains": 68, "lattice_thermal_diffusivity_mm2_per_s": 1.0, "isochoric_heat_capacity_MJ_per_m3_K": 2.84, "heat_carriers": {"median_free_path_nm": 29, "median_speed_km_per_s": 3.2, "median_lifetime_ps": 9.3, "percent_of_heat_capacity_that_carries_half_the_heat": 0.46}, "frequency_below_which_heat_is_carried_cm-1": {"50%": 57, "90%": 199}, "percent_of_heat_by_frequency_cm-1": {"0 to 50": 27, "50 to 100": 55, "100 to 150": 3, "150 to 200": 5, "200 to 250": 3, "250 to 300": 2, "over 300": 4}, "percent_of_heat_by_branch": {"1": 27, "2": 27, "3": 22, "4": 0, "5": 3, "6": 0, "7 to 123": 21}, "modes_that_carry_the_most_heat": [{"branch": 3, "at": "q = (1/5, 1/5, 1/5)", "equivalent_wavevectors": 8, "frequency_cm-1": 57, "speed_km_per_s": 5.9, "lifetime_ps": 12, "percent_of_heat": 14.7}, {"branch": 1, "at": "q = (1/5, 1/5, 1/5)", "equivalent_wavevectors": 8, "frequency_cm-1": 30, "speed_km_per_s": 3.3, "lifetime_ps": 18, "percent_of_heat": 7.2}, {"branch": 2, "at": "q = (1/5, 1/5, 1/5)", "equivalent_wavevectors": 8, "frequency_cm-1": 30, "speed_km_per_s": 3.3, "lifetime_ps": 18, "percent_of_heat": 7.2}, {"branch": 3, "at": "q = (2/5, 0, 0)", "equivalent_wavevectors": 6, "frequency_cm-1": 62, "speed_km_per_s": 5.3, "lifetime_ps": 9.3, "percent_of_heat": 6.7}, {"branch": 1, "at": "q = (3/5, 1/5, 1/5)", "equivalent_wavevectors": 24, "frequency_cm-1": 57, "speed_km_per_s": 3.1, "lifetime_ps": 8.1, "percent_of_heat": 5.9}, {"branch": 2, "at": "q = (3/5, 1/5, 1/5)", "equivalent_wavevectors": 24, "frequency_cm-1": 58, "speed_km_per_s": 2.9, "lifetime_ps": 8.8, "percent_of_heat": 5.7}, {"branch": 1, "at": "q = (2/5, 0, 0)", "equivalent_wavevectors": 6, "frequency_cm-1": 37, "speed_km_per_s": 3.5, "lifetime_ps": 15, "percent_of_heat": 4.7}, {"branch": 2, "at": "q = (2/5, 0, 0)", "equivalent_wavevectors": 6, "frequency_cm-1": 37, "speed_km_per_s": 3.5, "lifetime_ps": 15, "percent_of_heat": 4.7}], "heat_capacity_weighted_anharmonic_linewidth_percent_of_frequency": 3.0, "cubic_forces_at_classical_thermal_displacements_percent_of_harmonic": 21, "four_phonon_percent_of_heat_carrying_phonons_scattering": 8, "tunnelling_percent_of_conductivity": 19}, "ground_state": {"method": "r²SCAN+U", "program": "dft", "energy_above_hull_meV_per_atom": 0, "magnetic_order": "antiferromagnetic"}, "notes_on_the_results": {"notes": ["These force constants put the top of the spectrum at 667 cm⁻¹, where frozen waves give 708, so the fit is doubtful.", "The forces are those of the antiferromagnetic state that was calculated, at 0 K. Its spins or orbitals then have less symmetry than the crystal, so the fit averages the force constants over their domains, and misses the harmonic forces by 4.8%. Heat that the spins carry is left out, and so is their scattering of phonons. That scattering would lower the lattice's part, above all where the spins are disordered. In our test at 300 K, MnF₂, MnO and MnTe, and NiO and Fe₂O₃ with a U, came out at 0.7 to 1.4 times their measured conductivities, but Cr₂O₃ at 3.4 times.", "The conductivity would be 8% higher without four-phonon scattering, and unchanged in the relaxation-time approximation.", "Our own correction for the longest sound waves, which phono3py's mesh samples poorly, gives 18% of the conductivity.", "The grains' walls are taken to scatter every phonon. The conductivity in grains includes 0.57 W/(m K) of tunnelling, which was calculated again with the walls' scattering added to the modes' widths.", "Tunnelling isn't calculated again for the mean values without four-phonon scattering and with one isotope of each element, but is held at 0.57 W/(m K).", "By the fitted force constants, the lowest optical mode at Γ is 82 cm⁻¹, with 91% of its kinetic energy on Br; and the lowest mode of the waves that double the cell, at L, is 63 cm⁻¹, moving the atoms mostly across the wavevector, with 46% of its kinetic energy on Mn (38% on Mn3), 37% on Br and 16% on O. A mode can be low because its atoms are heavy, so these shares needn't show which atom is held most loosely.", "A separate calculation of its harmonic spectrum, by frozen waves, found no imaginary mode at its own wavevectors.", "The remaining notes are on the crystal's structure and ground state.", "In its magnetic order, a distortion shifts atoms by up to 0.01 Å, which is averaged out in the structure that is given."]}, "run_times": {"this_property": ["Drawing of randomly displaced supercells: 6 s on 4 vCPUs (AMD EPYC).", "r²SCAN+U single point, 16 runs (spin-polarised): from 2.6 min (246 atoms, 2 k-points) to 29 min (328 atoms, 2 k-points) on 16 vCPUs (AMD EPYC), summing to 2.3 h.", "r²SCAN+U single point, 2 runs (410 atoms, 2×2×2 k-mesh, spin-polarised): 18 to 24 min each on 32 vCPUs.", "PBEsol+U single point, 8 runs (82 atoms, spin-polarised): from 19 s (8 k-points) to 72 s (36 k-points) on 16 vCPUs (AMD EPYC), summing to 4.6 min.", "PBEsol+U search for the lowest filling of the orbitals (82 atoms, 4 k-points, spin-polarised, light settings): 71 s on 4 vCPUs (AMD EPYC).", "PBEsol+U relaxation (82 atoms, 36 k-points, spin-polarised, 6 steps): 2.3 min on 16 vCPUs (AMD EPYC).", "PBEsol+U single point with band energies, 2 runs (82 atoms, 36 k-points, spin-polarised): 2.6 min (bands at 20 k-points) and 2.9 min (bands at 30 k-points) on 16 vCPUs (AMD EPYC).", "PBEsol+U DFPT permittivity and Born charges with their ground state (82 atoms, 36 k-points, further k-points of its own for the field's response, spin-polarised): 15 min on 16 vCPUs (AMD EPYC).", "phono3py and FourPhonon, phonon Boltzmann transport with three-phonon scattering and randomly sampled four-phonon processes, after a fit of force constants to given forces (41 atoms, 125 three-phonon q-points): 3.5 min on 16 vCPUs (AMD EPYC).", "Together these used 67 vCPU-hours."]}}